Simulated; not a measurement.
{"material": "amorphous Al₇₀Ta₃₀ oxide", "family": "amorphous high-κ oxides", "design": {"base": "Al", "second": "Ta", "second_percent": 30, "third": null, "third_percent": 0, "fourth": null, "fourth_percent": 0, "nitrogen": 0}, "nominal_atomic_percent": {"Al": 25.0, "O": 64.29, "Ta": 10.71}, "method": "One cell of this glass, which learned potentials quenched from the melt and DFT then relaxed. One cell's values scatter about the glass's. Springs kept the hot anions from pairing. So fast a quench leaves more disorder than a real glass has, and the composition may really crystallise or unmix. VASP then calculated the cells in r²SCAN+rVV10 at one k-point, without spin. A cell counts as relaxed if no force is over 0.15 eV/Å. A learned potential proposes how the ions follow a strain or a field, and directions in which it slides are pinned. That can leave one cell's modulus a fifth too high. The moduli are Voigt's averages, an upper bound. Neighbours are counted within 1.32 times the cation's usual distance to its three nearest anions, and their means are over the cations. The mean bond length averages each kind of bond's median. The formation energy is from the elements' crystals and molecules, whose runs had their own cutoff and k-meshes, with no correction. The electrons' responses are plain r²SCAN's. The spectrum is of independent electrons on a finer mesh, with the empty bands raised by HSE06's shift. Tauc's line is fitted where α is 30,000 to 200,000 per cm, and no gap is given where it ends well below the cells' lowest transitions. The index is at 633 nm, from ε∞ in a finite field, with that spectrum's dispersion.", "check_against_measurements": {"summary": "Against measurements on dense films and bulk glasses of oxides and oxynitrides, this method's mean error, and its root-mean-square error in a change, were: density 1% low and 5% (45 cases); Young's modulus 18% low and 21% (29 cases); index 1% high and 3% (34 cases); dielectric constant κ 3% low and 37% (76 cases); Tauc gap 13% low and 23% (31 cases, and 1 with no value). Over amorphous materials of all sorts, they were 1% high and 2% for 50 bond lengths, and 1% high and 13% for 53 coordination numbers. No formation energy or thermal conductivity was compared.", "properties": {"density": {"bar": "met", "least_change_taken_as_resolved": "12%"}, "Young's modulus": {"bar": "missed, with an error in a change of 21% (23% among films), against a bar of 11% and 64% for predicting no change", "least_change_taken_as_resolved": "26%"}, "refractive index": {"bar": "missed, with an error in a change of 4.1% among films, against a bar of 3.5% and 19% for predicting no change", "least_change_taken_as_resolved": "7%"}, "dielectric constant κ": {"bar": "missed, with an error in a change of 37% (45% among films), against a bar of 15% and 90% for predicting no change", "least_change_taken_as_resolved": "57%"}, "Tauc gap": {"bar": "missed, with an error in a change of 23%, against a bar of 9% and 39% for predicting no change", "least_change_taken_as_resolved": "26%"}, "mean bond length": {"bar": "missed, with an error in a change of 2.7% among films, against a bar of 2% and 22% for predicting no change", "least_change_taken_as_resolved": "4%"}, "mean coordination number": {"bar": "missed, with an error in a change of 13% (15% among films), against a bar of 10% and 69% for predicting no change", "least_change_taken_as_resolved": "17%"}}}, "atoms_in_the_cell": {"Al": 25, "O": 65, "Ta": 11}, "density_g_per_cm3": 5.426, "youngs_modulus_gpa": 155.315, "mean_coordination": 5.111, "mean_bond_length_angstrom": 1.89, "formation_energy_ev_per_atom": -3.145, "static_dielectric_constant": 12.26, "refractive_index": 1.892, "tauc_gap_ev": 4.826, "bulk_modulus_gpa": 114.349, "shear_modulus_gpa": 60.974, "electronic_dielectric_constant": 3.479, "hse06_gap_between_levels_at_gamma_ev": 4.779, "failures": [], "structure_from_the_learned_potential": {"cubic_cell_side_angstrom": 10.446, "positions_angstrom": {"Al": [[7.436, 5.534, 3.171], [1.442, 7.098, 3.73], [3.058, 8.385, 1.878], [9.111, 7.191, 1.549], [6.886, 1.81, 10.18], [6.71, 2.559, 2.765], [4.329, 8.233, 9.241], [6.922, 5.323, 7.926], [9.061, 3.5, 1.028], [6.501, 3.041, 6.848], [1.026, 6.609, 6.761], [1.227, 6.514, 1.012], [5.905, 0.445, 8.148], [3.943, 2.527, 1.62], [5.34, 8.395, 4.411], [3.905, 9.523, 6.704], [6.44, 6.159, 0.16], [5.874, 9.347, 0.602], [4.92, 1.324, 4.649], [4.592, 3.716, 9.682], [1.427, 3.381, 9.937], [10.013, 4.979, 3.781], [9.39, 10.064, 0.269], [1.446, 8.668, 9.259], [8.5, 7.88, 4.956]], "O": [[8.918, 4.416, 2.522], [4.794, 10.04, 5.033], [1.153, 5.459, 4.513], [2.942, 8.995, 8.361], [1.054, 3.357, 3.28], [2.468, 5.65, 6.845], [10.041, 6.997, 0.129], [1.062, 7.751, 5.412], [10.367, 9.915, 6.679], [6.158, 7.849, 9.994], [1.743, 1.868, 8.76], [9.547, 9.142, 4.206], [7.633, 2.5, 1.211], [3.795, 3.347, 8.102], [7.959, 4.045, 7.227], [4.42, 7.923, 2.97], [3.501, 2.364, 5.176], [10.025, 5.604, 7.03], [6.206, 2.045, 5.534], [0.254, 2.765, 0.808], [3.078, 3.457, 0.199], [4.24, 7.814, 5.873], [8.697, 6.291, 4.222], [0.681, 0.895, 4.117], [3.543, 3.915, 2.834], [6.034, 6.503, 3.971], [2.564, 1.319, 1.845], [7.545, 6.413, 1.562], [9.81, 0.521, 1.852], [1.867, 8.099, 0.491], [5.411, 9.094, 7.934], [5.29, 2.549, 0.379], [5.103, 1.778, 2.916], [6.031, 4.845, 9.443], [1.151, 5.174, 10.361], [0.294, 10.008, 9.495], [2.386, 10.379, 6.076], [4.981, 5.828, 1.137], [8.059, 6.442, 8.833], [7.838, 1.374, 3.562], [6.421, 2.171, 8.412], [4.164, 8.962, 0.523], [0.103, 6.632, 2.523], [9.406, 1.86, 7.254], [5.544, 4.567, 6.822], [8.648, 1.053, 9.797], [6.232, 4.256, 3.042], [1.428, 3.137, 6.189], [9.532, 3.771, 4.981], [6.601, 9.957, 2.028], [0.751, 7.291, 8.374], [8.823, 8.885, 1.522], [7.13, 8.826, 4.296], [6.127, 0.197, 9.916], [8.533, 9.041, 9.314], [7.5, 10.275, 7.428], [8.844, 4.55, 10.142], [2.581, 6.502, 2.355], [1.879, 8.839, 3.321], [8.529, 7.973, 6.663], [4.094, 6.603, 8.598], [0.328, 3.915, 8.568], [6.272, 6.81, 7.189], [3.784, 5.335, 4.789], [4.29, 0.778, 7.437]], "Ta": [[7.328, 8.234, 8.052], [4.565, 5.763, 2.935], [9.983, 5.686, 9.134], [0.954, 9.737, 5.051], [2.801, 2.045, 7.289], [9.896, 3.614, 6.753], [2.492, 3.911, 4.536], [4.298, 6.09, 6.804], [9.301, 0.186, 8.073], [0.858, 1.679, 2.374], [8.166, 10.091, 3.058]]}}, "structure_relaxed_by_dft": {"cubic_cell_side_angstrom": 10.428, "positions_angstrom": {"Al": [[7.423, 5.521, 3.173], [1.452, 7.081, 3.731], [3.057, 8.377, 1.869], [9.092, 7.172, 1.57], [6.872, 1.812, 10.162], [6.693, 2.547, 2.777], [4.322, 8.218, 9.227], [6.908, 5.315, 7.908], [9.028, 3.49, 1.02], [6.496, 3.03, 6.831], [1.014, 6.606, 6.759], [1.219, 6.501, 1.012], [5.904, 0.446, 8.133], [3.936, 2.526, 1.604], [5.342, 8.37, 4.41], [3.903, 9.51, 6.692], [6.433, 6.148, 0.155], [5.866, 9.336, 0.612], [4.906, 1.317, 4.639], [4.574, 3.726, 9.661], [1.422, 3.373, 9.909], [10.013, 4.959, 3.759], [9.362, 10.037, 0.275], [1.448, 8.658, 9.245], [8.496, 7.866, 4.955]], "O": [[8.903, 4.419, 2.506], [4.791, 10.015, 5.024], [1.157, 5.446, 4.512], [2.939, 8.982, 8.344], [1.034, 3.36, 3.262], [2.453, 5.647, 6.847], [10.017, 6.975, 0.146], [1.075, 7.739, 5.405], [10.365, 9.898, 6.67], [6.144, 7.841, 9.981], [1.738, 1.851, 8.756], [9.544, 9.125, 4.205], [7.61, 2.487, 1.221], [3.783, 3.344, 8.079], [7.947, 4.042, 7.215], [4.416, 7.903, 2.966], [3.485, 2.347, 5.165], [10.004, 5.597, 7.017], [6.199, 2.064, 5.493], [0.241, 2.762, 0.794], [3.066, 3.456, 0.195], [4.224, 7.802, 5.867], [8.692, 6.283, 4.207], [0.698, 0.901, 4.103], [3.53, 3.907, 2.823], [6.026, 6.495, 3.976], [2.564, 1.308, 1.818], [7.524, 6.401, 1.565], [9.788, 0.515, 1.851], [1.866, 8.077, 0.485], [5.403, 9.079, 7.919], [5.278, 2.551, 0.365], [5.083, 1.771, 2.906], [6.021, 4.838, 9.422], [1.144, 5.159, 10.345], [0.299, 9.994, 9.498], [2.389, 10.38, 6.079], [4.967, 5.811, 1.119], [8.034, 6.438, 8.829], [7.834, 1.385, 3.571], [6.425, 2.165, 8.39], [4.157, 8.952, 0.525], [0.114, 6.621, 2.529], [9.377, 1.852, 7.239], [5.541, 4.552, 6.809], [8.625, 1.05, 9.789], [6.217, 4.249, 3.036], [1.42, 3.137, 6.177], [9.499, 3.768, 4.959], [6.584, 9.946, 2.041], [0.735, 7.295, 8.362], [8.797, 8.864, 1.529], [7.123, 8.806, 4.304], [6.119, 0.195, 9.9], [8.531, 9.019, 9.303], [7.492, 10.248, 7.412], [8.804, 4.529, 10.112], [2.581, 6.488, 2.35], [1.888, 8.828, 3.314], [8.532, 7.956, 6.658], [4.086, 6.586, 8.595], [0.321, 3.906, 8.549], [6.258, 6.803, 7.165], [3.78, 5.324, 4.781], [4.301, 0.781, 7.417]], "Ta": [[7.312, 8.229, 8.034], [4.555, 5.76, 2.92], [9.955, 5.674, 9.122], [0.966, 9.723, 5.034], [2.788, 2.026, 7.271], [9.871, 3.605, 6.73], [2.485, 3.895, 4.52], [4.286, 6.072, 6.79], [9.302, 0.183, 8.072], [0.857, 1.68, 2.346], [8.156, 10.081, 3.064]]}}, "run_times": ["melt and quench on the learned potential PET-MAD-S 1.6, 4 runs (100 to 101 atoms): 6,204 to 6,573 s each on 4 vCPUs (AMD EPYC).", "r²SCAN+rVV10 relaxation in VASP, 6 runs (100 to 101 atoms): 258 to 634 s each on 16 vCPUs (AMD EPYC, Intel Xeon).", "r²SCAN response to a field in VASP, 4 runs (100 to 101 atoms): 658 to 1,404 s each on 16 vCPUs (AMD EPYC, Intel Xeon).", "r²SCAN+rVV10 force constants in VASP, 4 runs (100 to 101 atoms): 365 to 832 s each on 16 vCPUs (AMD EPYC, Intel Xeon).", "r²SCAN+rVV10 elastic constants in VASP, 6 runs (100 to 101 atoms): 589 to 1,358 s each on 16 vCPUs (AMD EPYC).", "HSE06 levels in VASP, 4 runs (100 to 101 atoms): 77 to 255 s each on 16 vCPUs (AMD EPYC, Intel Xeon).", "r²SCAN optical spectrum in VASP, 4 runs (100 to 101 atoms): 444 to 946 s each on 16 vCPUs (AMD EPYC, Intel Xeon).", "melt and quench on the learned potential PET-MAD-S 1.6 (with VASP's single points, to correct its pressure), 2 runs (101 atoms): 3,114 to 3,318 s each on 4 vCPUs (Intel Xeon)."]}